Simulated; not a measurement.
{"formula": "PdAu5Zn2", "space_group": "Pbam", "property": "orbital make-up of the electronic states", "method": {"name": "r²SCAN, with Löwdin's projections of the states", "program": "our DFT code", "known_error": "In our tests on 61 crystals, our DFT code and VASP agreed within 0.05 eV on a centre and 1 point on a share nine times in ten, but another choice of orbitals often changes a share by 10 to 60% of itself, and typically moves a centre by 0.1 eV, or by 0.3 for an early metal's d and 0.7 for a metal's p."}, "notes": ["Our DFT code projects the states on free atoms' orbitals, made orthogonal by Löwdin's method, and our own script averages over energy, so counts and shares are approximate.", "A shell's centre is the mean energy of the middle 80% of its filled states, over all its element's atoms, and its marks are the means around their 10% and 90% points. Its count includes its share of the bonds, so a formally empty shell has one too.", "In our tests against measurement (in arXiv:1505.05245 and arXiv:2007.11150), r²SCAN put the d states of Zn and Cd 1.6 to 3.2 eV too high.", "Energies are from the Fermi level, and states are counted down to −12 eV, or −17 for Zn 3d. A shell may have gaps between its marks, so its centre is a mean and needn't be a level. Weight in a distant band can pull a mark far out, and the centre too.", "Densities of states are of both spins, and are converged to about 5%, except beside narrow peaks and in dips. Those at the Fermi level are averaged over about 0.1 eV, so beside a steep edge they take in its tail.", "These states are calculated without spin–orbit coupling, which would split Au 5d."], "caution": "Some of these results are doubtful; see the notes after them.", "values": {"filled_shells": {"Pd 4d": {"electrons_per_atom": 9.5, "centre_eV": -2.91, "lower_mark_eV": -5.6, "upper_mark_eV": -1.7}, "Au 5d": {"electrons_per_atom": 9.8, "centre_eV": -4.88, "lower_mark_eV": -6.8, "upper_mark_eV": -2.8}, "Zn 3d": {"electrons_per_atom": 10.0, "centre_eV": -7.79, "lower_mark_eV": -8.1, "upper_mark_eV": -6.8}}, "states_at_the_fermi_level_per_eV_per_atom": 0.35, "mean_states_per_eV_per_atom_in_ranges_from_the_fermi_level": {"−1.5 to 0 eV": 0.22, "−0.3 to 0 eV": 0.3, "0 to 0.3 eV": 0.33, "0 to 1.5 eV": 0.29}, "shares_at_the_fermi_level_percent": {"Au 5d": 22, "Pd 4d": 11, "the rest": 67}, "states_at_the_fermi_level_per_eV_per_atom_of_its_element": {"Pd 4d": 0.31, "Au 5d": 0.12, "Zn 3d": 0.003}}, "structure": {"cell": {"a": 5.713, "b": 11.329, "c": 4.015}, "sites": [["Pd", "2a", 0, 0, 0], ["Au", "2c", 0, 0.5, 0], ["Au", "4g", 0.0027, 0.25, 0], ["Au", "4h", 0.2493, 0.1246, 0.5], ["Zn", "4h", 0.2344, 0.8816, 0.5]], "relaxed_in": "r²SCAN", "starting_structure": "a calculated one from the Alexandria database"}, "ground_state": {"method": "r²SCAN", "program": "our DFT code", "energy_above_hull_meV_per_atom": 14, "magnetic_order": "none"}, "notes_on_the_results": {"notes": ["Within 1.5 eV of the Fermi level the density of states, per eV and atom and averaged over about 0.1 eV, is highest (0.56) at the lower end of that range. Within 1.5 eV of the Fermi level it is lowest (0.14) at −0.70 eV.", "The rest of the states lies in shells that aren't named, such as most elements' outer s, or in no orbital, as between the atoms. At the Fermi level it is so large that the named shells are a poor description. Most metals' empty p shells aren't projected on, so their neighbours' counts and shares take in part of that weight."]}, "run_times": {"this_property": ["Our DFT code, r²SCAN single point with density of states (16 atoms, 216 k-points, 1,152-point k-mesh for the density of states): 42 s on 16 vCPUs (AMD EPYC)."]}}